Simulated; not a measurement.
{"formula": "Ca4Hf4O11", "space_group": "Pm", "property": "surface energy and band edges", "of": {"face": "(1 0 1)", "terminations": ["O, with 2 O at 0.18 Å, O at 0.35 Å and 4 Hf at 0.58 Å beneath it as cut", "Ca, with Ca at 0.10 Å and 4 O at 0.25 Å beneath it as cut"]}, "method": {"name": "r²SCAN on a slab", "program": "dft"}, "notes": ["The cut breaks 15.7 Ca–O (2.32 to 2.82 Å) and 6.3 Hf–O (2.09 Å) bonds per nm², for the two new faces together.", "The slab's two sides differ, so its energy and stress are their means, and any pair of numbers is in the order of the terminations.", "The slab is bare and stoichiometric. A learned potential (PET-OMat) chose its cut.", "The values leave out spin–orbit coupling."], "caution": "Some of these results are doubtful; see the notes after them.", "values": {"mean_surface_energy_J_per_m2": null, "ionisation_energy_eV": null, "electron_affinity_eV": null}, "structure": {"cell": {"a": 5.575, "b": 7.962, "c": 5.728, "beta": 89.97}, "sites": [["Ca", "1a", 0, 0, 0], ["Ca", "1a", 0.4799, 0, 0.4953], ["Ca", "1b", 0.4967, 0.5, 0.5778], ["Ca", "1b", 0.9656, 0.5, 0.0968], ["Hf", "2c", 0.4896, 0.2503, 0.0442], ["Hf", "2c", 0.989, 0.2503, 0.547], ["O", "1a", 0.5932, 0, 0.0866], ["O", "1a", 0.8892, 0, 0.5868], ["O", "1b", 0.0859, 0.5, 0.5077], ["O", "2c", 0.1902, 0.1968, 0.2475], ["O", "2c", 0.293, 0.1988, 0.7482], ["O", "2c", 0.69, 0.2998, 0.344], ["O", "2c", 0.789, 0.3025, 0.8454]], "relaxed_in": "r²SCAN", "starting_structure": "a calculated one from the Open Quantum Materials Database", "slab": {"atoms": 95, "thickness_A": 20.0, "surface_cell": {"a": 7.96, "b": 7.99, "gamma": 90.0}}}, "ground_state": {"method": "r²SCAN", "program": "dft", "energy_above_hull_meV_per_atom": 68, "magnetic_order": "none"}, "notes_on_the_results": {"notes": ["Those differ slightly, which adds to the error of any difference between the runs, and can by itself fail a check.", "As cut, the slab has an electric field inside, from a polar cut or from charge that passes between its sides, and it wasn't relaxed. Another termination of this face needn't have one. Such a field tilts a slab's levels, and makes its energy depend on its thickness. So its figures are unreliable, and none is given as a value.", "The remaining notes are on the crystal's structure and ground state.", "At its size, the gap in r²SCAN is typically 20 to 40% too narrow, by our tests, and can be under half the real one."], "on_the_method": {"known_error": "None applies, since it gives no value."}}, "run_times": {"this_property": ["The learned potential PET-OMat, first guess at the structure, which DFT may not use (19 atoms): 12 s on 4 vCPUs (AMD EPYC).", "The learned potential PET-OMat, screening and relaxations of candidate slabs, 5 runs (at most 128 atoms): from 2.7 min (1 face) to 13 min (13 faces) on 16 vCPUs (AMD EPYC), summing to 28 min.", "r²SCAN single point, 26 runs: from 15 s (19 atoms, 140 k-points) to 6.2 min (114 atoms, 35 k-points, cell with vacuum) on 16 vCPUs (AMD EPYC), summing to 56 min.", "r²SCAN single point, 7 runs: from 32 s (19 atoms, 150 k-points) to 5.5 min (76 atoms, 16 k-points, cell with vacuum) on 4 vCPUs, summing to 20 min.", "r²SCAN relaxation in a fixed cell (38 atoms, 16 k-points, cell with vacuum, 7 steps): 4.7 min on 4 vCPUs (Intel Xeon Platinum 8124M).", "r²SCAN relaxation in a fixed cell, 3 runs (cell with vacuum): from 73 s (76 atoms, 9 k-points, 10 steps) to 3.0 min (114 atoms, 9 k-points, 8 steps) on 16 vCPUs, summing to 5.5 min.", "r²SCAN single point with band energies, 2 runs (cell with vacuum): 2.6 min (57 atoms, 30 k-points, bands at 38 k-points) and 6.0 min (114 atoms, 16 k-points, bands at 20 k-points) on 16 vCPUs (AMD EPYC).", "r²SCAN single point with band energies, 2 runs (19 atoms, bands at 1 k-point): 23 s (64 k-points) and 27 s (84 k-points) on 4 vCPUs (AMD EPYC).", "HSE06 single point (19 atoms, 64 k-points): 50 s on 16 vCPUs (AMD EPYC).", "HSE06 single point, 2 runs (9 k-points, cell with vacuum): 82 s (38 atoms) and 9.1 min (76 atoms) on 16 vCPUs (AMD EPYC).", "r²SCAN single point, 2 runs (95 atoms, cell with vacuum): 7.6 min (16 k-points) and 18 min (49 k-points) on 16 vCPUs (AMD EPYC).", "Together these used 38 vCPU-hours.", "These runs were for 10 cuts of its faces together."]}}